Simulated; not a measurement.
{"formula": "Fr3Cu2Cl6", "space_group": "I4/mmm", "property": "electric field gradients and quadrupole couplings", "method": {"name": "r²SCAN+rVV10", "program": "dft", "known_error": "In our tests on 74 crystals, none a known magnet or with a U, 83 quadrupole couplings lay typically 10% from the measured ones, but small ones can be far off, and in four salts with nearly degenerate d orbitals Fe's Mössbauer splittings were mostly 1.6 to 3 times too large."}, "notes": ["The gradients are for atoms at rest. Vzz is the tensor's principal value of largest size. A coupling is the size of eQVzz/h, for the isotope's tabulated quadrupole moment Q (Stone, IAEA, INDC(NDS)-0833, 2021). A site's number counts its element's sites in the structure's order.", "We haven't compared a gradient at Fr1 and Fr2 with measurement, so the known error doesn't cover it.", "The gradients are those of the magnetic state, whose order, uneven filling of the orbitals or slight distortion can give a site a gradient or an asymmetry that the structure's symmetry forbids. Where it makes a site's atoms differ, the largest is given. An NQR line leaves out the hyperfine field of that order, which would split it.", "The values leave out spin–orbit coupling.", "The remaining notes are on the crystal's structure and ground state.", "Nearly all the compounds of Fr from which the hull is built are copies of like elements' compounds, so a missing competing phase is likelier than usual.", "r²SCAN binds monovalent Cu in halides too weakly against divalent Cu and the metal, by 0.3 to 0.5 eV for each Cu atom in our tests against measurement. So it makes the real CuCl, CuBr and CuI unstable, and halides with less Cu too stable.", "Without a U, r²SCAN+rVV10 can turn an insulating oxide or halide with moments into a metal.", "r²SCAN+rVV10 can give a metal moments that are too large, or that the real one lacks, and can choose the wrong order."], "caution": "The crystal's structure or ground state is in some doubt; see the notes after the results.", "values": {"sites": {"Fr1": {"Vzz_1e21_V_per_m2": -29.7, "asymmetry": 0.08}, "Fr2": {"Vzz_1e21_V_per_m2": 7.76, "asymmetry": 0.06}, "Cu": {"Vzz_1e21_V_per_m2": -10.8, "asymmetry": 0.19, "Vzz_axis": "along c (towards a neighbouring Cl)", "isotope": "63Cu", "quadrupole_coupling_size_MHz": 57.4, "highest_NQR_line_MHz": 28.9}, "Cl1": {"Vzz_1e21_V_per_m2": 7.39, "asymmetry": 0.01, "isotope": "35Cl", "quadrupole_coupling_size_MHz": 14.6, "highest_NQR_line_MHz": 7.3}, "Cl2": {"Vzz_1e21_V_per_m2": 16.5, "asymmetry": 0.29, "isotope": "35Cl", "quadrupole_coupling_size_MHz": 32.7, "highest_NQR_line_MHz": 16.6}}}, "structure": {"cell": {"a": 4.841, "c": 28.352}, "sites": [["Fr", "2a", 0, 0, 0], ["Fr", "4e", 0, 0, 0.1839], ["Cu", "4e", 0, 0, 0.3943], ["Cl", "4e", 0, 0, 0.31], ["Cl", "8g", 0, 0.5, 0.0901]], "relaxed_in": "r²SCAN+rVV10", "starting_structure": "a guess, made by putting other elements into another crystal's structure, with its cell estimated from like compounds, by learned potentials and a fit to DFT's volumes"}, "ground_state": {"method": "r²SCAN+rVV10", "program": "dft", "energy_above_hull_meV_per_atom": 36, "magnetic_order": "antiferromagnetic"}, "notes_on_the_results": {"notes": ["By Löwdin's projections, Cu's d orbitals hold 9.65 electrons, and dxy + dx²−y² − (dxz + dyz)/2 − dz² is −0.28, with z along the axis of Vzz. These counts move charge from anions to cations, so they compare only between sites with like neighbours, and to about 0.03 electron. A positive imbalance makes Vzz more positive, but uneven p orbitals, which aren't counted, often outweigh it.", "At Fr1, Fr2, Cl1 and Cl2, a coarser mesh of k-points may change the gradient by up to a quarter, or by 0.04 × 10²¹ V/m² where it is small.", "The remaining notes are on the crystal's structure and ground state.", "In its magnetic order, a distortion shifts atoms by up to 0.02 Å, which is averaged out in the structure that is given."]}, "run_times": {"this_property": ["r²SCAN+rVV10 single point with electric field gradients, 2 runs (22 atoms, spin-polarised): 65 s (160 k-points) and 3.6 min (320 k-points) on 16 vCPUs.", "r²SCAN+rVV10 single point (22 atoms, 160 k-points, spin-polarised): 85 s on 16 vCPUs (AMD EPYC).", "Together these used 97 vCPU-minutes."]}}